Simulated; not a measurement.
{"material": "amorphous Ta₀.₇Ca₀.₃O₁.₂₅N₀.₅₃ on monolayer MoS₂", "family": "amorphous insulators on monolayer channels", "design": {"channel": "MoS2", "host": "Ta", "guest": "Ca", "share": 0.3, "nitrogen": 0.3}, "what": "one periodic stack of amorphous Ta₀.₇Ca₀.₃O₁.₂₅N₀.₅₃ and monolayer MoS₂, with two interfaces", "formula": "Ca12Mo12Ta28H8N22O53S24", "method": "A stack is periodic, with one perfect trigonal prismatic sheet of 12 formula units between the two faces of a film of the insulator. The film was melted and quenched alone by the learned potential PET-MAD, with every mass set to 25 u, and four hydrogens on each face, which extra anions balance (two H₂O in an oxide). Restraints kept it within 21 Å, the anions apart, and each hydrogen on an anion near its face. That potential, with D3's dispersion, laid the sheet on the film and set the stack's height. Then r²SCAN+rVV10 relaxed its atoms for up to about eight steps at Γ, and r²SCAN at one other k-point lined up the sheet and the film's middle by the potentials at their atoms. The insulator's edges are medians over 6 cells of the glass alone, which PET-MAD quenched and r²SCAN relaxed. They are from PBE0 with 1/ε∞ of exact exchange, in one snapshot of PET-MAD's zero-point and 300 K vibrations. The sheet is cut from the 2H crystal, as r²SCAN+rVV10 relaxes that. Its edges are the free sheet's in HSE06, each moved as spin–orbit coupling moves r²SCAN's. The code is our DFT code, but for the crystal, the spin–orbit shifts and the glass's ε∞, which are VASP's.", "check_against_measurements": {"summary": "This method failed its check, against 20 barriers for holes by photoemission on MoS₂ and WS₂ of one or more layers. A change of insulator was 1.31 eV off (root mean square), where 0.5 was allowed and predicting no change gives 1.28. The values were 1.0 eV off, and the worst, one each of TiO₂ and ZnO, 2.5 eV. Three changes of channel on silica were 0.95 eV off, against 0.57. Six conduction edges by internal photoemission were from 0.4 eV too low to 1.4 eV too high. These figures are from before hydrogen was tethered to the anions in the melt. The channel's gap, which the barrier for electrons subtracts, is unchecked, as are the density, the permittivity and the bonds.", "properties": {}}, "caveats": ["The barriers rest on the dipoles of the film's faces, which the potential and the assumed amount of hydrogen set, and the standard errors leave that out. The potential feels no long-range field, and nothing keeps a film unpolarised. So a stack's barriers are for the film's middle, between faces whose own can differ by 2 eV. An insulator that is grown on a sheet may meet it quite differently, and its screening of the sheet's gap isn't included.", "A stack has a gap if r²SCAN gives it over 0.3 eV at its one k-point. The others are averaged in, and the mean is unsound if they are the majority.", "By our own rule, a cell is partly crystallised if its cations' strongest Bragg peak is over half a perfect crystal's. Glassy ones have 0.15 to 0.4 of it, and some lie between.", "The hybrid's gaps of these glasses can miss those of real films by about 2 eV either way. Silica's is 9.9 eV against a measured 8.9 (Afanas'ev and Stesmans, 2000).", "The quick quench leaves defects in some films, such as molecules of water, or silicon with under four anions."], "this_stack": {"electron_barrier_ev": 0.87, "hole_barrier_ev": 1.24, "r2scan_gap_at_one_k_point_ev": 1.697}, "mean_of_all_stacks": {"electron_barrier_ev": 1.425, "hole_barrier_ev": 0.685, "percent_with_a_gap": 100.0}, "partly_crystallised": false, "strongest_bragg_peak_of_the_cations": 0.212, "closest_pair_across_without_hydrogen": {"atoms": "S–O", "angstrom": 2.83}, "hydrogens_on_no_anion": 0, "oxygens_with_two_or_more_hydrogens": 0, "quench_ps": 15.0, "structure_from_learned_potential": {"lattice_angstrom": [[11.0, 0.0, 0.0], [-5.5, 9.526, 0.0], [0.0, 0.0, 26.151]], "sites_fractional": [["Mo", 0.1443, 0.649, 0.0497], ["S", 0.8113, 0.3158, 0.9904], ["S", 0.8125, 0.3168, 0.1095], ["Mo", 0.3124, 0.9818, 0.0507], ["S", 0.978, 0.6485, 0.9903], ["S", 0.9785, 0.6489, 0.1091], ["Mo", 0.1452, 0.1489, 0.051], ["S", 0.8118, 0.8147, 0.9906], ["S", 0.8131, 0.8146, 0.1092], ["Mo", 0.3109, 0.4812, 0.0506], ["S", 0.9793, 0.1486, 0.9909], ["S", 0.9773, 0.1495, 0.1099], ["Mo", 0.4765, 0.8139, 0.05], ["S", 0.1454, 0.4818, 0.9906], ["S", 0.1424, 0.4814, 0.108], ["Mo", 0.4785, 0.3148, 0.0513], ["S", 0.1465, 0.9835, 0.9911], ["S", 0.1446, 0.9811, 0.11], ["Mo", 0.6454, 0.6482, 0.0504], ["S", 0.3119, 0.3153, 0.9923], ["S", 0.3111, 0.3155, 0.1107], ["Mo", 0.8121, 0.9815, 0.0501], ["S", 0.4776, 0.6471, 0.9911], ["S", 0.4785, 0.6492, 0.1102], ["Mo", 0.6459, 0.1506, 0.0504], ["S", 0.3116, 0.8157, 0.9905], ["S", 0.3108, 0.8141, 0.1097], ["Mo", 0.8122, 0.482, 0.05], ["S", 0.4795, 0.1489, 0.9919], ["S", 0.4791, 0.1483, 0.1105], ["Mo", 0.9789, 0.8148, 0.0499], ["S", 0.6438, 0.4806, 0.9911], ["S", 0.6469, 0.483, 0.1101], ["Mo", 0.9769, 0.315, 0.0496], ["S", 0.645, 0.9823, 0.9909], ["S", 0.6428, 0.9814, 0.1082], ["Ca", 0.4845, 0.4341, 0.732], ["Ca", 0.6749, 0.5953, 0.3467], ["O", 0.1093, 0.1243, 0.3669], ["Ta", 0.5035, 0.8293, 0.5652], ["O", 0.6997, 0.1254, 0.4007], ["O", 0.484, 0.4767, 0.2807], ["O", 0.6915, 0.4114, 0.8475], ["O", 0.466, 0.0875, 0.8208], ["O", 0.598, 0.4653, 0.6526], ["N", 0.8242, 0.6697, 0.5497], ["N", 0.3679, 0.3421, 0.4875], ["Ca", 0.3054, 0.0608, 0.647], ["O", 0.7748, 0.0873, 0.7059], ["N", 0.6871, 0.3818, 0.74], ["Ta", 0.7882, 0.6001, 0.4837], ["O", 0.4728, 0.1445, 0.452], ["O", 0.3772, 0.2952, 0.3856], ["Ta", 0.9951, 0.4218, 0.468], ["N", 0.8224, 0.0681, 0.3097], ["O", 0.9178, 0.5443, 0.4666], ["Ca", 0.1767, 0.1136, 0.7654], ["Ta", 0.241, 0.2913, 0.4314], ["N", 0.4775, 0.8641, 0.7193], ["Ta", 0.2076, 0.5174, 0.3775], ["O", 0.5813, 0.9871, 0.5053], ["O", 0.2869, 0.2456, 0.6888], ["Ca", 0.3765, 0.8982, 0.4387], ["O", 0.4037, 0.2327, 0.9029], ["N", 0.0801, 0.3366, 0.421], ["O", 0.5289, 0.1687, 0.6726], ["O", 0.942, 0.3002, 0.234], ["O", 0.8716, 0.8851, 0.6074], ["O", 0.1484, 0.4349, 0.6406], ["Ta", 0.9663, 0.1872, 0.3618], ["O", 0.1016, 0.473, 0.5253], ["Ta", 0.674, 0.3499, 0.6621], ["Ta", 0.8184, 0.4441, 0.792], ["O", 0.9086, 0.8104, 0.4647], ["Ta", 0.0781, 0.7239, 0.3482], ["Ta", 0.7598, 0.0508, 0.4701], ["N", 0.0633, 0.2951, 0.7271], ["O", 0.7292, 0.336, 0.5948], ["N", 0.134, 0.6292, 0.4031], ["O", 0.4516, 0.8825, 0.2414], ["O", 0.7735, 0.9562, 0.2049], ["O", 0.6254, 0.7634, 0.3227], ["Ta", 0.503, 0.672, 0.4632], ["Ta", 0.1141, 0.7472, 0.7555], ["N", 0.9174, 0.3459, 0.3405], ["O", 0.3762, 0.7212, 0.4988], ["O", 0.1751, 0.9207, 0.7242], ["O", 0.3842, 0.2903, 0.7972], ["O", 0.2336, 0.8103, 0.8124], ["Ta", 0.6114, 0.8155, 0.7453], ["Ta", 0.4926, 0.2581, 0.8441], ["Ta", 0.7206, 0.2635, 0.3535], ["N", 0.1944, 0.3547, 0.8909], ["Ca", 0.6002, 0.1924, 0.5355], ["O", 0.9254, 0.6652, 0.7768], ["Ta", 0.0188, 0.9325, 0.4069], ["O", 0.3947, 0.1473, 0.566], ["O", 0.6488, 0.403, 0.4966], ["O", 0.0081, 0.0522, 0.6844], ["O", 0.0358, 0.5241, 0.7706], ["Ta", 0.6675, 0.9201, 0.3597], ["N", 0.8427, 0.2483, 0.4909], ["Ca", 0.9362, 0.3573, 0.5888], ["O", 0.0111, 0.1187, 0.8117], ["Ta", 0.9262, 0.8741, 0.5414], ["O", 0.5773, 0.7008, 0.5335], ["O", 0.3783, 0.8867, 0.6065], ["O", 0.7151, 0.8133, 0.6882], ["O", 0.3473, 0.0978, 0.2557], ["Ca", 0.5892, 0.1063, 0.7505], ["O", 0.4952, 0.9243, 0.3481], ["N", 0.4301, 0.6782, 0.6196], ["Ta", 0.527, 0.3258, 0.4379], ["O", 0.5938, 0.1702, 0.2987], ["O", 0.633, 0.5931, 0.4412], ["O", 0.9434, 0.1755, 0.6165], ["Ta", 0.1238, 0.2385, 0.6611], ["N", 0.2063, 0.2464, 0.5864], ["Ta", 0.9056, 0.1133, 0.2424], ["O", 0.1293, 0.1148, 0.4668], ["Ta", 0.2561, 0.168, 0.535], ["N", 0.9337, 0.7785, 0.3602], ["O", 0.5187, 0.6343, 0.7658], ["N", 0.3588, 0.5312, 0.416], ["N", 0.8618, 0.0193, 0.4077], ["Ca", 0.2884, 0.4833, 0.5676], ["Ca", 0.6597, 0.669, 0.6155], ["Ca", 0.4357, 0.6641, 0.2576], ["O", 0.8466, 0.9854, 0.5144], ["O", 0.7221, 0.9595, 0.7918], ["Ta", 0.061, 0.4629, 0.2788], ["N", 0.0048, 0.596, 0.2919], ["O", 0.2049, 0.5228, 0.2226], ["O", 0.0726, 0.122, 0.2485], ["O", 0.2415, 0.871, 0.317], ["Ta", 0.8925, 0.1509, 0.7733], ["N", 0.1733, 0.6707, 0.6941], ["O", 0.1195, 0.9603, 0.5484], ["O", 0.1762, 0.9147, 0.4135], ["Ta", 0.4248, 0.9835, 0.2884], ["Ta", 0.0554, 0.4578, 0.7044], ["Ca", 0.2799, 0.2483, 0.2984], ["O", 0.1417, 0.3467, 0.322], ["O", 0.8864, 0.4059, 0.6725], ["O", 0.2552, 0.6036, 0.3116], ["Ta", 0.3585, 0.7681, 0.6634], ["N", 0.6707, 0.389, 0.3839], ["N", 0.6002, 0.844, 0.4292], ["Ta", 0.8136, 0.0042, 0.6487], ["N", 0.831, 0.2721, 0.798], ["N", 0.6646, 0.9527, 0.6003], ["H", 0.7088, 0.9474, 0.1777], ["H", 0.1758, 0.4871, 0.1882], ["H", 0.2636, 0.0446, 0.2353], ["H", 0.5219, 0.4523, 0.2517], ["H", 0.2741, 0.3342, 0.8857], ["H", 0.1048, 0.2607, 0.8869], ["H", 0.3176, 0.9028, 0.8183], ["H", 0.1962, 0.413, 0.8605]]}, "structure_after_r2scan": {"lattice_angstrom": [[11.0, 0.0, 0.0], [-5.5, 9.526, 0.0], [0.0, 0.0, 26.151]], "sites_fractional": [["Mo", 0.111, 0.6149, 0.054], ["S", 0.7766, 0.2813, 0.994], ["S", 0.7779, 0.2812, 0.1137], ["Mo", 0.2787, 0.9479, 0.055], ["S", 0.9441, 0.6149, 0.9943], ["S", 0.9448, 0.6145, 0.1141], ["Mo", 0.1125, 0.1155, 0.0549], ["S", 0.7782, 0.781, 0.9946], ["S", 0.778, 0.7805, 0.114], ["Mo", 0.2778, 0.4467, 0.0541], ["S", 0.9458, 0.1143, 0.9945], ["S", 0.9452, 0.117, 0.1141], ["Mo", 0.4433, 0.7799, 0.0541], ["S", 0.1118, 0.448, 0.9939], ["S", 0.1096, 0.4466, 0.1122], ["Mo", 0.4446, 0.2805, 0.0551], ["S", 0.1124, 0.9488, 0.9951], ["S", 0.1117, 0.9479, 0.1146], ["Mo", 0.6115, 0.6142, 0.0544], ["S", 0.279, 0.2802, 0.9952], ["S", 0.2785, 0.2818, 0.1149], ["Mo", 0.7785, 0.9476, 0.0544], ["S", 0.4444, 0.6134, 0.9944], ["S", 0.4446, 0.6142, 0.1143], ["Mo", 0.6109, 0.1148, 0.0543], ["S", 0.2779, 0.7819, 0.9944], ["S", 0.2773, 0.78, 0.1142], ["Mo", 0.7781, 0.4481, 0.0543], ["S", 0.444, 0.1141, 0.9951], ["S", 0.4453, 0.1142, 0.1148], ["Mo", 0.9447, 0.7813, 0.0545], ["S", 0.6103, 0.4467, 0.9948], ["S", 0.6121, 0.4483, 0.1144], ["Mo", 0.9438, 0.281, 0.0534], ["S", 0.6111, 0.9474, 0.9945], ["S", 0.6095, 0.947, 0.1128], ["Ca", 0.4941, 0.4426, 0.7329], ["Ca", 0.6835, 0.6094, 0.342], ["O", 0.1055, 0.1463, 0.3678], ["Ta", 0.5152, 0.8388, 0.5669], ["O", 0.7599, 0.1651, 0.3997], ["O", 0.4925, 0.492, 0.2783], ["O", 0.7118, 0.418, 0.848], ["O", 0.4783, 0.0963, 0.8197], ["O", 0.607, 0.4718, 0.6538], ["N", 0.8294, 0.6719, 0.5428], ["N", 0.3742, 0.3415, 0.4828], ["Ca", 0.3171, 0.0645, 0.6453], ["O", 0.7904, 0.0791, 0.708], ["N", 0.6901, 0.3851, 0.7416], ["Ta", 0.7935, 0.607, 0.4764], ["O", 0.4858, 0.1457, 0.4458], ["O", 0.3741, 0.2971, 0.3821], ["Ta", 0.9864, 0.4188, 0.472], ["N", 0.8372, 0.0828, 0.308], ["O", 0.9224, 0.5472, 0.4569], ["Ca", 0.1936, 0.1207, 0.7651], ["Ta", 0.2421, 0.3014, 0.4286], ["N", 0.4945, 0.869, 0.7194], ["Ta", 0.2199, 0.543, 0.3785], ["O", 0.585, 0.9951, 0.509], ["O", 0.3018, 0.2512, 0.6885], ["Ca", 0.3615, 0.8968, 0.4457], ["O", 0.4317, 0.2471, 0.9042], ["N", 0.0832, 0.3591, 0.4223], ["O", 0.5393, 0.1728, 0.6723], ["O", 0.9532, 0.3117, 0.2319], ["O", 0.8804, 0.8826, 0.6042], ["O", 0.1533, 0.4349, 0.6418], ["Ta", 0.9557, 0.2071, 0.3645], ["O", 0.0954, 0.4817, 0.5287], ["Ta", 0.6825, 0.3562, 0.6639], ["Ta", 0.8307, 0.4512, 0.7911], ["O", 0.9206, 0.8197, 0.4602], ["Ta", 0.1083, 0.7618, 0.3457], ["Ta", 0.7574, 0.0543, 0.4699], ["N", 0.0728, 0.2913, 0.7265], ["O", 0.7375, 0.3459, 0.5957], ["N", 0.1742, 0.6792, 0.4002], ["O", 0.4711, 0.9069, 0.2379], ["O", 0.7694, 0.956, 0.209], ["O", 0.6235, 0.778, 0.3224], ["Ta", 0.5102, 0.6905, 0.4607], ["Ta", 0.1284, 0.749, 0.756], ["N", 0.9078, 0.358, 0.3327], ["O", 0.3787, 0.7234, 0.5002], ["O", 0.1913, 0.9215, 0.7236], ["O", 0.3964, 0.3004, 0.7987], ["O", 0.2443, 0.8137, 0.8139], ["Ta", 0.6313, 0.8241, 0.7452], ["Ta", 0.5102, 0.2685, 0.8435], ["Ta", 0.7122, 0.262, 0.3456], ["N", 0.2031, 0.3534, 0.894], ["Ca", 0.61, 0.2087, 0.5348], ["O", 0.9363, 0.6672, 0.7747], ["Ta", 0.0196, 0.9474, 0.4026], ["O", 0.3964, 0.1448, 0.5612], ["O", 0.6529, 0.4107, 0.4893], ["O", 0.0297, 0.0522, 0.6809], ["O", 0.05, 0.5284, 0.7724], ["Ta", 0.6805, 0.9405, 0.3577], ["N", 0.839, 0.2476, 0.4968], ["Ca", 0.9389, 0.3536, 0.5921], ["O", 0.0288, 0.126, 0.8131], ["Ta", 0.9298, 0.8774, 0.537], ["O", 0.589, 0.7173, 0.5303], ["O", 0.3881, 0.892, 0.6082], ["O", 0.7314, 0.8115, 0.6881], ["O", 0.3525, 0.1194, 0.2479], ["Ca", 0.6034, 0.1115, 0.7504], ["O", 0.5514, 0.012, 0.3419], ["N", 0.4376, 0.6805, 0.6194], ["Ta", 0.5255, 0.3225, 0.4326], ["O", 0.6106, 0.2138, 0.2825], ["O", 0.645, 0.6188, 0.437], ["O", 0.9552, 0.1746, 0.6172], ["Ta", 0.1389, 0.2429, 0.6598], ["N", 0.2204, 0.2583, 0.5852], ["Ta", 0.9138, 0.1244, 0.2395], ["O", 0.1275, 0.1294, 0.466], ["Ta", 0.2603, 0.1745, 0.5324], ["N", 0.9484, 0.7981, 0.3541], ["O", 0.5365, 0.6449, 0.7672], ["N", 0.3656, 0.5413, 0.4162], ["N", 0.8587, 0.0159, 0.4056], ["Ca", 0.2869, 0.4936, 0.5668], ["Ca", 0.6673, 0.6709, 0.613], ["Ca", 0.4485, 0.6816, 0.2538], ["O", 0.8474, 0.9874, 0.5113], ["O", 0.7368, 0.9632, 0.7945], ["Ta", 0.0744, 0.4752, 0.2777], ["N", 0.039, 0.6225, 0.2928], ["O", 0.2172, 0.5319, 0.2213], ["O", 0.0805, 0.1333, 0.2459], ["O", 0.274, 0.9056, 0.3141], ["Ta", 0.9049, 0.1525, 0.7749], ["N", 0.1873, 0.6682, 0.6959], ["O", 0.1235, 0.9665, 0.5432], ["O", 0.1856, 0.9412, 0.4083], ["Ta", 0.4476, 0.0216, 0.2794], ["Ta", 0.0624, 0.4552, 0.7069], ["Ca", 0.2799, 0.264, 0.2958], ["O", 0.1359, 0.3647, 0.325], ["O", 0.8918, 0.4054, 0.6752], ["O", 0.2779, 0.6133, 0.311], ["Ta", 0.3715, 0.7726, 0.6648], ["N", 0.6651, 0.3891, 0.3774], ["N", 0.5888, 0.8663, 0.4263], ["Ta", 0.8316, 0.0012, 0.6494], ["N", 0.8423, 0.2765, 0.7946], ["N", 0.6754, 0.951, 0.6038], ["H", 0.7004, 0.9495, 0.1842], ["H", 0.1842, 0.4892, 0.1879], ["H", 0.2688, 0.063, 0.2278], ["H", 0.5292, 0.4613, 0.2506], ["H", 0.2883, 0.3408, 0.8909], ["H", 0.1266, 0.2752, 0.8726], ["H", 0.3278, 0.9069, 0.8193], ["H", 0.2275, 0.4454, 0.8766]]}, "definitions": "The barrier for holes is the channel's valence edge less the insulator's, and that for electrons is the insulator's conduction edge less the channel's. By our own rule, the glass's valence edge passes over one filled level for every 20 anions, which in oxides usually puts it 0.2 to 0.7 eV under the highest, and with nitrogen can put it further. Its conduction edge passes over up to as many empty levels that are spread over fewer than ten atoms.", "run_times": ["r²SCAN and HSE06 on the channel in our DFT code, 2 runs (3 to 12 atoms): 8 to 30 s each on 16 vCPUs (AMD EPYC, Intel Xeon).", "melt, quench and vibrations of the glass with PET-MAD, 6 runs (103 atoms): 1,207 to 2,504 s each on 4 vCPUs (AMD EPYC, Intel Xeon).", "r²SCAN relaxation of the glass in our DFT code, 6 runs (103 atoms): 112 to 318 s each on 16 vCPUs (AMD EPYC, Intel Xeon).", "levels of the glass in our DFT code, once with HSE06 and twice with dielectric-dependent PBE0, 6 runs (103 atoms): 246 to 1,634 s each on 16 vCPUs (AMD EPYC, Intel Xeon).", "melt and quench of the film with PET-MAD, 16 runs (123 atoms): 855 to 2,671 s each on 4 vCPUs (AMD EPYC, Intel Xeon).", "relaxation of the sheet on the film with PET-MAD and D3, 16 runs (159 atoms): 214 to 642 s each on 4 vCPUs (AMD EPYC, Intel Xeon).", "r²SCAN+rVV10 relaxation of the stack in our DFT code, 16 runs (159 atoms): 57 to 133 s each on 16 vCPUs (AMD EPYC, Intel Xeon)."]}